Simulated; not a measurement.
{"formula": "NaPrTiO4", "space_group": "P4/nmm", "property": "relaxed structure and formation energy", "method": {"name": "r²SCAN", "program": "our DFT code", "known_error": "On compounds of trivalent lanthanides with 4f in the core in our tests, it missed measured volumes by 1.5% and five formation enthalpies by 0.1 eV per atom on average. Its competing phases and elements may have used one too. Put on one zero, their energies agreed within 0.13 meV per atom in nine of ten, but about one magnetic run in fifty ended in another state."}, "notes": ["A learned potential took the relaxation's first steps, and DFT finished it. No distortion of lower symmetry was looked for, except any that an order of spins or orbitals brings, so the crystal may be unstable against one.", "The hull is built from a list of measured and predicted phases of these elements, in the same method. Most of those were relaxed by a learned potential and then loosely by DFT, which in a few left the potential's cell as it was.", "A label such as O1 counts that element's sites, in the structure's order.", "The formation energy is relative to bcc Na, double hcp Pr, ω-Ti (lower in r²SCAN than its usual form) and O₂ molecules.", "Our list of phases has no other structure of this formula, so none was compared.", "Pr is calculated as trivalent, with its 4f electrons held in the core, so their moment and levels are left out. Its PAW file is pslibrary's, regenerated with an added f projector that was set by agreement with VASP.", "Holding 4f in the core leaves false steps in formation energy from one lanthanide to the next. In our tests against measurement, and relative to La₂O₃, the sesquioxides in plain r²SCAN are bound too weakly by 0.4 eV for each Pr, 0.25 for Nd and 0.1 for Sm, and too strongly by up to 0.1 for Tb to Er and 0.2 for Tm. Gd's and Lu's, with 4f in the valence, are 0.15 and 0.2 too weak on that scale. The steps are smaller in alloys. The energy above the hull mostly cancels these steps. A frozen 4f shell overstates the lanthanides' contraction. In our r²SCAN tests against measured cells, insulators' volumes were typically 2% too large with Pr or Nd and 1 to 2% too small with Dy to Tm, against 0.5% too large with Y, La or Lu. Pr's filled 4f level can really lie above the anions' bands, and narrow the gap greatly. Pr₂O₃'s measured optical gap is 3.9 eV (quoted by Boust et al., arXiv:2110.00400), while in our test HSE06 gave 5.3 with Pr's 4f shell frozen.", "The gap in r²SCAN is usually too narrow, unless a real 4f level lies inside it."], "values": {"formation_energy_eV_per_atom": -3.199, "energy_above_hull_meV_per_atom": 0, "band_gap_eV": 3.03, "gap_is_direct": false, "least_direct_gap_eV": 3.15, "density_g_per_cm3": 5.02, "volume_Å3_per_atom": 13.04, "magnetic_order_without_4f_moments": "none", "dimensions_of_bonding": 3, "is_polar": false, "nearest_neighbours_Å": {"Ti–O": 1.74, "Na–O": 2.28, "Pr–O": 2.37}, "neighbours": {"Na": "9 O (1 at 2.28, 4 at 2.64 and 4 at 3.00 Å)", "Pr": "9 O (1 at 2.37, 4 at 2.51 and 4 at 2.69 Å)", "Ti": "6 O (1 at 1.74, 4 at 1.93 and 1 at 2.66 Å) [TiO₅ square pyramid]", "O1": "5 Pr (1 at 2.37 and 4 at 2.69 Å) and 1 Ti at 2.66 Å", "O2": "1 Ti at 1.74 Å and 5 Na (1 at 2.28 and 4 at 2.64 Å)", "O3": "2 Ti at 1.93 Å (151° apart), 2 Pr at 2.51 Å and 2 Na at 3.00 Å"}, "shortest_distances_of_other_pairs_Å": {"Na–Ti": 3.23, "Pr–Ti": 3.41, "Na–Na": 3.41, "Pr–Pr": 3.73, "Ti–Ti": 3.73}, "lowest_mixture_of_other_formulas": [{"formula": "Pr2TiO5", "space_group": "Pnma", "share_of_atoms": 0.571, "formation_energy_eV_per_atom": -3.589, "structure_is_from": "the Materials Project"}, {"formula": "Na2TiO3", "space_group": "C2/c", "share_of_atoms": 0.429, "formation_energy_eV_per_atom": -2.663, "structure_is_from": "Alexandria"}], "energy_above_that_mixture_meV_per_atom": -7}, "structure": {"origin_choice": 2, "cell": {"a": 3.734, "c": 13.087}, "sites": [["Na", "2c", 0.25, 0.25, 0.0826], ["Pr", "2c", 0.25, 0.25, 0.3903], ["Ti", "2c", 0.25, 0.25, 0.7749], ["O", "2c", 0.25, 0.25, 0.5715], ["O", "2c", 0.25, 0.25, 0.9081], ["O", "4f", 0.75, 0.25, 0.262]], "relaxed_in": "r²SCAN", "before_relaxation": {"source": "a calculated one from the Materials Project", "space_group": "P4/nmm", "origin_choice": 2, "cell": {"a": 3.777, "c": 13.106}, "sites": [["Na", "2c", 0.25, 0.25, 0.0849], ["Pr", "2c", 0.25, 0.25, 0.3912], ["Ti", "2c", 0.25, 0.25, 0.7715], ["O", "2c", 0.25, 0.25, 0.5706], ["O", "2c", 0.25, 0.25, 0.9062], ["O", "4f", 0.75, 0.25, 0.2648]]}}, "notes_on_the_results": {"notes": ["Through its 9 O, Na shares faces with 4 Na, 1 Pr and 4 Ti, edges with 4 Na, and corners with 4 Na, 4 Pr and 1 Ti. Through its 9 O, Pr shares faces with 1 Na, 4 Pr and 4 Ti, edges with 4 Pr, and corners with 4 Na, 4 Pr and 1 Ti. Through its 6 O, Ti shares faces with 4 Na and 4 Pr, and corners with 1 Na, 1 Pr and 4 Ti (Ti–O–Ti 151°).", "The relaxed crystal is itself among the listed phases, one from the Materials Project, and the Materials Project or the COD lists a sample in its space group.", "No moments survive from a start with parallel spins.", "The band gap is indirect, from A to Γ. The least direct gap lies at Γ."]}, "run_times": {"relaxation_and_ground_state": ["Our DFT code, r²SCAN single point, 2 runs (14 atoms): 14 s (196 k-points) and 16 s (50 k-points, spin-polarised) on 4 vCPUs (AMD EPYC).", "Our DFT code, r²SCAN relaxation (14 atoms, 50 k-points, 7 steps): 19 s on 4 vCPUs (AMD EPYC).", "Our DFT code, r²SCAN single point with band energies, 2 runs (14 atoms, 50 k-points): 8 s (bands at 6 k-points) and 27 s (bands at 45 k-points) on 4 vCPUs.", "Together these used 5.6 vCPU-minutes."]}}